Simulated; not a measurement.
{"material": "amorphous Sb₄₆Te₅₄", "nominal_atomic_percent": {"Sb": 46.0, "Te": 54.0}, "how_its_cells_were_made": "A learned potential (a NEP) cooled 6 melts of about 100 atoms (starting temperature 1200 K) at 0.7 to 6.3 K/ps, under 0.3 GPa, and another, PET-MAD, annealed them. VASP, in r²SCAN+rVV10 without spin, then relaxed each glass's atoms and volume at 0 K. The melts were cooled under a load, which was chosen to bring six trial glasses near their measured densities. So fast a quench leaves more disorder than a real glass has, and the composition may really crystallise or unmix.", "cell": "Number 1 of 6. One cell's values scatter about the glass's.", "atoms_in_the_cell": {"Sb": 46, "Te": 54}, "structure": {"method": "A learned potential's quench, last relaxed in r²SCAN+rVV10 by our DFT code.", "cubic_cell_side_angstrom": 15.171, "positions_angstrom": {"Sb": [[6.98, 14.91, 10.65], [8.81, 11.51, 3.66], [6.29, 12.0, 0.03], [10.14, 12.51, 10.22], [11.12, 3.97, 4.91], [8.09, 0.75, 4.41], [0.24, 9.99, 14.3], [1.94, 7.62, 6.44], [10.24, 8.61, 6.94], [11.7, 0.21, 2.52], [2.03, 3.95, 8.92], [4.92, 5.8, 15.08], [7.3, 10.49, 12.85], [12.59, 11.63, 5.64], [10.54, 3.57, 9.2], [3.04, 3.82, 2.99], [12.19, 6.68, 14.91], [8.84, 1.26, 12.28], [13.14, 2.7, 13.37], [0.79, 5.45, 13.28], [13.21, 6.84, 7.83], [8.38, 6.36, 12.21], [3.72, 14.7, 1.87], [15.05, 13.86, 0.05], [10.23, 7.61, 10.26], [4.89, 9.6, 0.85], [5.98, 7.87, 6.35], [6.95, 4.01, 6.8], [2.93, 13.55, 9.18], [4.18, 9.26, 9.97], [14.58, 3.07, 9.79], [0.28, 0.45, 8.78], [3.51, 2.18, 10.75], [1.55, 7.73, 2.36], [11.26, 9.36, 4.32], [8.01, 5.42, 2.3], [4.05, 13.62, 14.35], [5.53, 1.75, 1.11], [3.78, 14.74, 6.57], [12.28, 11.14, 1.58], [14.77, 11.2, 10.34], [13.44, 7.51, 4.88], [12.34, 5.66, 10.97], [0.18, 0.07, 4.89], [6.07, 12.61, 3.21], [1.27, 14.19, 12.6]], "Te": [[13.08, 11.82, 14.04], [5.6, 0.81, 13.61], [13.85, 4.21, 7.11], [5.5, 8.37, 12.56], [11.22, 1.26, 10.68], [14.03, 4.55, 0.29], [7.49, 4.32, 14.86], [10.73, 6.31, 2.23], [12.0, 10.53, 8.22], [7.66, 15.08, 1.71], [14.06, 7.45, 12.38], [6.29, 13.34, 5.93], [11.21, 9.51, 12.06], [8.69, 14.32, 8.53], [2.13, 13.12, 4.91], [1.05, 11.8, 8.02], [8.25, 10.33, 9.85], [4.71, 4.49, 11.89], [14.09, 8.4, 1.54], [7.45, 8.45, 1.49], [1.84, 11.15, 12.07], [5.29, 11.9, 9.79], [9.92, 2.14, 6.79], [1.68, 2.0, 6.34], [9.8, 12.34, 1.15], [10.61, 4.78, 13.18], [13.23, 2.26, 3.72], [14.07, 13.95, 10.98], [3.77, 9.7, 6.95], [10.32, 13.4, 5.24], [2.26, 7.48, 14.66], [4.4, 5.38, 6.36], [13.39, 14.87, 7.05], [5.84, 2.38, 4.74], [1.29, 0.89, 1.56], [6.27, 7.51, 9.15], [9.3, 8.89, 14.25], [9.12, 13.6, 12.77], [0.64, 1.93, 12.61], [1.7, 11.65, 0.93], [9.49, 2.8, 2.85], [0.5, 7.81, 8.9], [7.97, 4.08, 10.29], [13.68, 13.27, 2.92], [12.28, 0.4, 14.79], [8.6, 5.98, 5.54], [0.27, 9.47, 5.04], [4.71, 6.09, 2.78], [4.46, 10.25, 3.51], [5.46, 1.49, 8.82], [8.07, 10.42, 6.96], [0.68, 5.28, 3.52], [3.04, 3.66, 0.11], [2.63, 6.1, 10.79]]}}, "density": {"method": "The volume that VASP's r²SCAN+rVV10 gave after the learned potential's quench.", "known_error": "It was about 4% under the measured density in 32 chalcogenide glasses and films.", "g_per_cm3": 5.94}, "thermal_conductivity": {"method": "Calculated by the harmonic theory of Allen and Feldman, in r²SCAN+rVV10 without spin, by our plane-wave PAW DFT code. That relaxed the cell's atoms again at its volume, to 0.003 eV/Å, and found its force constants by perturbation theory, at 300 eV and Γ. They were interpolated to 4×4×4 wavevectors, with the long-ranged forces of the Born charges. A mode's diffusivity sums its couplings to the others by the heat flux, and we gave that sum's delta function a Gaussian's standard deviation of 0.26 meV, which is four spacings of the lower half of the modes. The modes have Bose–Einstein statistics, and the structure is frozen at every temperature. Anharmonicity, the long free paths of sound waves, any electrons' heat and a film's interfaces are left out.", "known_error": "It usually reads low, and it failed its check on changes. For about 35 chalcogenide glasses and films at room temperature, it gave a median of about 0.75 of the measured value, and 0.6 to 1.15 for eight in ten. Most bulk selenides read about 0.7, as did Ge₂Sb₂Te₅, the best-measured film, while one laboratory's films and two Te-rich glasses mostly read high. It followed the changes among bulk Ge–Ga–Se glasses, but among like tellurides it did worse than assuming none. Other temperatures are unchecked, and many such glasses soften or crystallise below 600 K.", "at_300_k_w_per_m_k": 0.17, "along_x_y_and_z_at_300_k_w_per_m_k": [0.172, 0.169, 0.171], "by_temperature_w_per_m_k": {"100 K": 0.159, "150 K": 0.166, "200 K": 0.168, "250 K": 0.17, "300 K": 0.17, "400 K": 0.171, "500 K": 0.172, "600 K": 0.172}}, "dielectric_response": {"method": "Perturbation theory in r²SCAN+rVV10 by our DFT code, on one shifted k-point, with the ions' part from the harmonic modes at Γ. One soft mode can dominate that part in a cell.", "known_error": "These weren't checked against measurements, and defect levels in a quenched cell's gap can inflate them. In 99 chalcogenide cells the electronic constant was a median 6% above that of a method in VASP, and the static one 9%. In this cell, the program warned that the k-points may be too few for this response.", "electronic_dielectric_constant": 22.5, "static_dielectric_constant": 55.0, "mean_born_charges_e": {"Sb": 2.66, "Te": -2.27}}, "notes_on_the_results": {"remarks": ["4 of the 6 melts showed Bragg peaks at first, and ended amorphous only when cooled again, faster."]}, "run_times": ["r²SCAN+rVV10 relaxation, perturbation theory with a field and Allen–Feldman sums in our DFT code (100 atoms): 3,270 s on 16 vCPUs (AMD EPYC)."]}